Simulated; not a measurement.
{"formula": "C30H30N6O4", "space_group": "P-1", "property": "spin–orbit splittings at the band edges", "method": {"name": "r²SCAN with spin–orbit coupling", "program": "dft", "known_error": "In our tests on 11 semiconductors with no atom heavier than tellurium, r²SCAN's split-off energies were typically 5% under the measured ones (in Carrier and Wei, arXiv:cond-mat/0403409), while its gaps are usually too narrow, and its spin splittings have had only one test against measurement (Sakano et al., arXiv:1205.3005)."}, "notes": ["The bands, and so the gap, were made self-consistent with spin–orbit coupling, with no atom moved.", "The crystal has an inversion, which with time reversal keeps every level twofold, so no band's spins are split.", "Coordinates of k are in the reciprocal axes of the conventional cell."], "caution": "The crystal's structure or ground state is in some doubt; see the notes after the results.", "structure": {"cell": {"a": 6.784, "b": 7.809, "c": 12.183, "alpha": 89.71, "beta": 83.68, "gamma": 74.69}, "sites": [["C", "2i", 0.0174, 0.0101, 0.4418], ["C", "2i", 0.032, 0.6349, 0.8865], ["C", "2i", 0.0446, 0.8142, 0.6021], ["C", "2i", 0.0773, 0.6198, 0.7622], ["C", "2i", 0.1116, 0.8603, 0.3723], ["C", "2i", 0.1357, 0.6694, 0.5298], ["C", "2i", 0.1673, 0.6937, 0.4166], ["C", "2i", 0.2379, 0.6863, 0.0211], ["C", "2i", 0.3135, 0.0491, 0.8031], ["C", "2i", 0.3537, 0.8121, 0.0566], ["C", "2i", 0.4011, 0.1378, 0.5761], ["C", "2i", 0.4371, 0.1767, 0.468], ["C", "2i", 0.4249, 0.9184, 0.724], ["C", "2i", 0.4623, 0.9593, 0.6123], ["C", "2i", 0.4942, 0.2538, 0.2384], ["H", "2i", -0.0054, 0.5288, 0.7326], ["H", "2i", 0.0631, 0.1053, 0.2366], ["H", "2i", 0.0921, 0.5025, 0.9181], ["H", "2i", 0.134, 0.3219, 0.0885], ["H", "2i", 0.1394, 0.8725, 0.2837], ["H", "2i", 0.1312, 0.6644, 0.0904], ["H", "2i", 0.1329, 0.0343, 0.0519], ["H", "2i", 0.1788, 0.5371, 0.5621], ["H", "2i", 0.2391, 0.5805, 0.3616], ["H", "2i", 0.2423, 0.5602, 0.74], ["H", "2i", 0.3473, 0.5588, -0.0046], ["H", "2i", 0.3247, 0.2425, 0.6365], ["H", "2i", 0.3907, 0.3128, 0.4417], ["H", "2i", 0.447, 0.7476, 0.1201], ["H", "2i", 0.458, 0.8397, 0.9875], ["O", "2i", 0.1283, 0.7573, 0.9306], ["O", "2i", 0.2235, 0.9743, 0.1048], ["N", "2i", 0.0164, 0.7912, 0.7123], ["N", "2i", 0.2223, 0.16, 0.8663], ["N", "2i", 0.4228, 0.3973, 0.2107]], "relaxed_in": "r²SCAN+rVV10", "starting_structure": "a measured one from the Crystallography Open Database"}, "values": {"r²SCAN_gap_without_the_coupling_eV": 0.23, "r²SCAN_gap_with_the_coupling_eV": 0.23, "valence_top_at": "zone-boundary point k = (0, 0.5, −0.5)", "conduction_bottom_at": "zone-boundary point k = (0.5, 0, 0)", "valence_spin_splitting_meV": 0, "valence_spin_splitting_coefficient_α_eV_Å": 0, "conduction_spin_splitting_meV": 0, "conduction_spin_splitting_coefficient_α_eV_Å": 0}, "ground_state": {"method": "r²SCAN+rVV10", "program": "dft", "energy_above_hull_meV_per_atom": 257, "magnetic_order": "none"}, "notes_on_the_results": {"notes": ["Without the coupling, neither edge is a threefold level that lies clear of the other bands, so no split-off energy is given.", "The remaining notes are on the crystal's structure and ground state.", "Its volume ends 5% smaller than in the measured structure from which it began. The calculation leaves out thermal and zero-point expansion.", "In r²SCAN+rVV10, a gap as narrow as this crystal's is often half the real one, or less."]}, "run_times": {"this_property": ["r²SCAN single point, 2 runs (70 atoms): 11 s (18 k-points) and 30 s (80 k-points) on 16 vCPUs (Intel Xeon).", "r²SCAN single point with band energies, 2 runs (70 atoms, 40 k-points): 35 s (bands at 66 k-points) and 61 s (bands at 129 k-points) on 16 vCPUs (Intel Xeon).", "r²SCAN+SOC single point with band energies (70 atoms, 24 k-points, with a search for the band edges over many further k-points): 28 s on 16 vCPUs (AMD EPYC).", "Together these used 44 vCPU-minutes."]}}